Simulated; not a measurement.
{"formula": "C19H13BrO2", "space_group": "P2_1", "property": "effective masses", "method": {"name": "r²SCAN+rVV10 without spin–orbit coupling or phonons, as the bare bands' conductivity masses, averaged over each edge's carriers at 300 K", "program": "The DFT code and BoltzTraP2 26.3.1"}, "notes": ["A carrier's mass is the harmonic mean over directions.", "The distance to the next band is the least at one k-point, among the states within 0.1 eV of the edge.", "Values are capped at 50 mₑ. A heavier mass is only rough, and the interpolation's noise can make it far too light.", "Coordinates of k are in the reciprocal axes of the conventional cell.", "The remaining notes are on the crystal's structure and ground state.", "In a crystal of molecules, the gap in r²SCAN+rVV10 was typically 35 to 45% narrower than by G₀W₀ in our tests."], "values": {"electron_mass_mₑ": 4.4, "electron_masses_by_direction_mₑ": {"along b": 2.0, "along a": 5.6, "normal to the ab plane": "over 50"}, "electron_density_of_states_mass_mₑ": 6.0, "effective_density_of_conduction_states_at_300_K_per_cm3": 3.7e+20, "conduction_bottom_at": "near k = (0.5, 0.46, −0.06)", "distance_to_the_next_conduction_band_eV": 0.0, "hole_mass_mₑ": 4.4, "hole_masses_by_direction_mₑ": {"along b": 1.6, "along a": 21, "normal to the ab plane": "over 50"}, "hole_density_of_states_mass_mₑ": 7.9, "effective_density_of_valence_states_at_300_K_per_cm3": 5.6e+20, "valence_top_at": "near k = (0.5, 0.46, −0.06)", "distance_to_the_next_valence_band_eV": 0.0}, "structure": {"cell": {"a": 8.283, "b": 5.507, "c": 15.675, "beta": 99.61}, "sites": [["C", "2a", 0.0251, 0.0067, 0.4284], ["C", "2a", 0.0375, 0.6397, 0.3452], ["C", "2a", 0.0519, 0.3091, 0.6164], ["C", "2a", 0.1507, 0.6438, 0.9963], ["C", "2a", 0.163, 0.5777, 0.9131], ["C", "2a", 0.1937, 0.0314, 0.4373], ["C", "2a", 0.2055, 0.6673, 0.3508], ["C", "2a", 0.2269, 0.8575, 0.0325], ["C", "2a", 0.2529, 0.7221, 0.8631], ["C", "2a", 0.2839, 0.8628, 0.3982], ["C", "2a", 0.2681, 0.6596, 0.7773], ["C", "2a", 0.313, 0.5, 0.3098], ["C", "2a", 0.3147, 0.0025, 0.9856], ["C", "2a", 0.3303, 0.9381, 0.9], ["C", "2a", 0.3584, 0.7994, 0.7302], ["C", "2a", 0.423, 0.0779, 0.8501], ["C", "2a", 0.447, 0.6492, 0.2789], ["C", "2a", 0.4398, 0.0092, 0.7677], ["C", "2a", 0.4636, 0.887, 0.4098], ["H", "2a", 0.0243, -0.0119, 0.6902], ["H", "2a", 0.0467, 0.6385, 0.5428], ["H", "2a", 0.0823, 0.5317, 0.0344], ["H", "2a", 0.1052, 0.4127, 0.8849], ["H", "2a", 0.183, 0.2865, 0.6214], ["H", "2a", 0.2156, 0.9071, 0.0982], ["H", "2a", 0.2068, 0.4975, 0.7494], ["H", "2a", 0.2575, 0.1804, 0.4738], ["H", "2a", 0.3682, 0.3608, 0.3551], ["H", "2a", 0.3736, 0.167, 0.0136], ["H", "2a", 0.3675, 0.7488, 0.6642], ["H", "2a", 0.3911, 0.7981, 0.2379], ["H", "2a", 0.4844, 0.2394, 0.8788], ["O", "2a", 0.4546, 0.5143, 0.5365], ["O", "2a", 0.4573, 0.2562, 0.6438], ["Br", "2a", 0.1903, 0.3184, 0.2121]], "relaxed_in": "r²SCAN+rVV10", "starting_structure": "a measured one from the Crystallography Open Database"}, "ground_state": {"method": "r²SCAN+rVV10", "program": "dft", "energy_above_hull_meV_per_atom": 194, "magnetic_order": "none"}, "notes_on_the_results": {"notes": ["Electrons, whose edge lies at a point near k = (0.5, 0.46, −0.06): 2.01 mₑ along b, 5.62 along a and 200 normal to the ab plane, with a harmonic mean of 4.41. Their density-of-states mass, with all bands and valleys, is 5.99 mₑ. At the edge's own wavevector, the next band lies 0.05 eV higher. Among the states within 0.1 eV of the edge, that vertical distance falls to zero.", "Holes, whose edge lies at a point near k = (0.5, 0.46, −0.06): 1.58 mₑ along b, 21.4 along a and over 3200 normal to the ab plane, with a harmonic mean of 4.40. Their density-of-states mass, with all bands and valleys, is 7.92 mₑ. Two bands meet at the edge, to within 5 meV."], "on_the_method": {"known_error": "We have no test on crystals of molecules or on bands as narrow as its electrons' and holes', whose masses depend strongly on the functional, and whose real carriers often hop as small polarons."}}, "run_times": {"this_property": ["r²SCAN+rVV10 single point with band energies, 6 runs (70 atoms, 18 k-points): from 16 s (bands at 28 k-points) to 7.2 min (bands at 320 k-points) on 16 vCPUs, summing to 15 min.", "BoltzTraP2, band interpolation and Boltzmann transport (70 atoms, 6 bands, 261 irreducible k-points): 3 s on 4 vCPUs (AMD EPYC).", "Together these used 3.9 vCPU-hours."]}}